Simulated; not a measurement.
{"formula": "AgTa2F11", "space_group": "Ibam", "property": "spin–orbit splittings at the band edges", "method": {"name": "r²SCAN with spin–orbit coupling", "program": "dft", "known_error": "In our tests on 11 semiconductors with no atom heavier than tellurium, r²SCAN's split-off energies were typically 5% under the measured ones (in Carrier and Wei, arXiv:cond-mat/0403409), while its gaps are usually too narrow, and its spin splittings have had only one test against measurement (Sakano et al., arXiv:1205.3005)."}, "notes": ["The bands, and so the gap, were made self-consistent with spin–orbit coupling, with no atom moved.", "The crystal has an inversion, which with time reversal keeps every level twofold, so no band's spins are split.", "Coordinates of k are in the reciprocal axes of the conventional cell.", "The remaining notes are on the crystal's structure and ground state.", "r²SCAN puts Cu's and Ag's filled d levels too high, so such a compound's gap is typically 1 to 2 eV too narrow, and can close.", "With spin–orbit coupling a gap in r²SCAN is usually too narrow, so it needn't be nearer the real one than the gap without."], "values": {"r²SCAN_gap_without_the_coupling_eV": 3.24, "r²SCAN_gap_with_the_coupling_eV": 2.98, "valence_top_at": "zone-boundary point k = (0, 0, 1)", "conduction_bottom_at": "Γ", "valence_spin_splitting_meV": 0, "valence_spin_splitting_coefficient_α_eV_Å": 0, "conduction_spin_splitting_meV": 0, "conduction_spin_splitting_coefficient_α_eV_Å": 0}, "structure": {"cell": {"a": 7.798, "b": 10.058, "c": 10.881}, "sites": [["Ag", "4a", 0, 0, 0.25], ["Ta", "8j", 0.1197, 0.3159, 0], ["F", "4d", 0.5, 0, 0], ["F", "8j", 0.1314, 0.7117, 0], ["F", "16k", 0.1033, 0.1836, 0.1234], ["F", "16k", 0.2438, 0.4077, 0.1228]], "relaxed_in": "r²SCAN", "starting_structure": "a calculated one from the Alexandria database"}, "ground_state": {"method": "r²SCAN", "program": "dft", "energy_above_hull_meV_per_atom": 35, "magnetic_order": "none"}, "notes_on_the_results": {"notes": ["Without the coupling, neither edge is a threefold level that lies clear of the other bands, so no split-off energy is given."]}, "run_times": {"this_property": ["r²SCAN+SOC single point with band energies (28 atoms, 3×3×3 k-mesh, with a search for the band edges over many further k-points): 21 s on 16 vCPUs (AMD EPYC)."]}}